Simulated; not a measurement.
{"formula": "BaSr2CaZn", "space_group": "P4/mmm", "property": "relaxed structure and formation energy", "method": {"name": "r²SCAN", "program": "dft", "known_error": "On alloys and other crystals with few anions or none in our tests, it missed measured formation enthalpies by 0.05 eV per atom and volumes by 1.5% on average. Its competing phases and elements may have used any of our builds. Put on one zero, their energies agreed within 0.13 meV per atom in nine of ten, but about one magnetic run in fifty ended in another state."}, "notes": ["A learned potential took the relaxation's first steps, and DFT finished it. No distortion of lower symmetry was looked for, except any that an order of spins or orbitals brings, so the crystal may be unstable against one.", "The hull is built from a list of measured and predicted phases of these elements, in the same method. Most of those were relaxed by a learned potential and then loosely by DFT, which in a few left the potential's cell as it was.", "The states at the Fermi level are averaged over about 0.1 eV.", "The formation energy is relative to bcc Ba, fcc Sr (ferromagnetic in r²SCAN, unlike the real metal; the moments lower that metal by about 8 meV per Sr atom), fcc Ca and hcp Zn.", "Our list of phases has no other structure of this formula, so none was compared.", "r²SCAN can give a metal moments that are too large, or that the real one lacks, and can choose the wrong order."], "caution": "Some of these results are doubtful; see the notes after them.", "values": {"formation_energy_eV_per_atom": -0.039, "energy_above_hull_meV_per_atom": 69, "cohesive_energy_eV_per_atom": 1.88, "band_gap_eV": 0.0, "states_at_fermi_level_per_eV_per_atom": 0.69, "unenhanced_sommerfeld_coefficient_mJ_per_K2_per_mol_of_atoms": 1.62, "density_g_per_cm3": 2.87, "volume_Å3_per_atom": 48.36, "magnetic_order": "ferromagnetic", "kind_of_order_is_decided_in_this_method": false, "net_moment_μB_per_formula_unit": 0.09, "dimensions_of_bonding": 3, "is_polar": false, "nearest_neighbours_Å": {"Ca–Zn": 3.02, "Sr–Zn": 3.17, "Ba–Sr": 4.37}, "neighbours": {"Ba": "8 Sr at 4.37 Å and 4 Ca at 4.48 Å [cuboctahedron]", "Sr": "2 Zn at 3.17 Å (180° apart), 4 Ba at 4.37 Å and 4 Ca at 4.37 Å", "Ca": "2 Zn at 3.02 Å (180° apart), 8 Sr at 4.37 Å and 4 Ba at 4.48 Å", "Zn": "2 Ca at 3.02 Å and 4 Sr at 3.17 Å"}, "lowest_mixture_of_other_formulas": [{"formula": "CaZn", "space_group": "Pnma", "share_of_atoms": 0.4, "formation_energy_eV_per_atom": -0.252, "structure_is_by_analogy": true}, {"formula": "BaSr", "space_group": "C2/m", "share_of_atoms": 0.375, "formation_energy_eV_per_atom": -0.016, "structure_is_by_analogy": true}, {"formula": "BaSr17", "space_group": "C2/m", "share_of_atoms": 0.225, "formation_energy_eV_per_atom": -0.006, "structure_is_by_analogy": true}], "energy_above_that_mixture_meV_per_atom": 69}, "structure": {"cell": {"a": 6.331, "c": 6.032}, "sites": [["Ba", "1a", 0, 0, 0], ["Sr", "2e", 0, 0.5, 0.5], ["Ca", "1c", 0.5, 0.5, 0], ["Zn", "1d", 0.5, 0.5, 0.5]], "relaxed_in": "r²SCAN", "before_relaxation": {"source": "a calculated one from the Alexandria database", "space_group": "P4/mmm", "cell": {"a": 6.275, "c": 6.053}, "sites": [["Ba", "1a", 0, 0, 0], ["Sr", "2e", 0, 0.5, 0.5], ["Ca", "1c", 0.5, 0.5, 0], ["Zn", "1d", 0.5, 0.5, 0.5]]}}, "notes_on_the_results": {"notes": ["A rougher run with slight opposed spins ended close enough in energy to parallel spins that those may not be the lowest, so the kind of order isn't decided."]}, "run_times": {"relaxation_and_ground_state": ["The learned potential PET-MAD, first guess at the structure, which DFT may not use (5 atoms): 11 s on 4 vCPUs (Intel Xeon).", "r²SCAN single point, 8 runs: from 10 s (5 atoms, 36 k-points, spin-polarised) to 38 s (10 atoms, 64 k-points, spin-polarised, light settings) on 4 vCPUs, summing to 3.0 min.", "r²SCAN single point (20 atoms, 32 k-points, spin-polarised, light settings): 23 s on 16 vCPUs (AMD EPYC).", "r²SCAN relaxation (5 atoms, 150 k-points, spin-polarised, 5 steps): 24 s on 4 vCPUs (AMD EPYC).", "r²SCAN relaxation, 2 runs (5 atoms, 360 k-points): 7 s (5 steps) and 13 s (spin-polarised, 4 steps) on 16 vCPUs (AMD EPYC).", "r²SCAN single point with band energies (5 atoms, 360 k-points, bands at 100 k-points, spin-polarised): 10 s on 16 vCPUs (AMD EPYC).", "Together these used 28 vCPU-minutes."]}}